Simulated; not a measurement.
{"formula": "CdGaON", "space_group": "Pca2_1", "property": "band gap", "method": {"name": "HSE06, without phonons or spin–orbit coupling, but for the values that name the coupling", "program": "dft", "known_error": "In our tests on 150 semiconductors to which it gave 1 to 4 eV, HSE06 missed the measured gap by 0.3 eV on average, and was up to about 1 eV too narrow in ionic ones."}, "values": {"band_gap_eV": 1.65, "gap_type": "direct", "valence_top_at": "Γ", "conduction_bottom_at": "Γ", "least_direct_gap_eV": 1.65, "band_gap_with_spin_orbit_eV": 1.64}, "structure": {"cell": {"a": 5.803, "b": 6.92, "c": 5.347}, "sites": [["Cd", "4a", 0.0711, 0.1448, 0], ["Ga", "4a", 0.0909, 0.6051, 0.0097], ["O", "4a", 0.0479, 0.1516, 0.4268], ["N", "4a", 0.1042, 0.5937, 0.3694]], "relaxed_in": "r²SCAN", "starting_structure": "a calculated one from the Open Quantum Materials Database"}, "ground_state": {"method": "r²SCAN", "program": "dft", "energy_above_hull_meV_per_atom": 51, "band_gap_eV": 0.87, "magnetic_order": "none"}, "notes_on_the_results": {"notes": ["The gap with spin–orbit coupling is HSE06's, less the 0.01 eV that the coupling takes from the gap in r²SCAN on this structure."]}, "run_times": {"this_property": ["HSE06 single point with band energies (16 atoms, 90 k-points, bands at 3 k-points): 44 s on 16 vCPUs (AMD EPYC).", "r²SCAN+SOC single point with band energies (16 atoms, 72 k-points, with a search for the band edges over many further k-points): 61 s on 16 vCPUs (AMD EPYC).", "Together these used 28 vCPU-minutes.", "Of these, the runs added for a study of the band edges with spin–orbit coupling (methods run: r²SCAN+SOC) used 16 vCPU-minutes.", "A calculation may also rest on runs that weren't added for it."]}}